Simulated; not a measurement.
{"formula": "GeSiS4", "space_group": "I-4", "property": "point defect", "of": {"defect": "Al on Si's site"}, "method": {"name": "r²SCAN supercell at one k-point, searched from several starting structures in PBEsol, corrected for its size, and set against HSE06's band edges", "program": "VASP 6.6.1, with our DFT code for the band edges and the permittivity, and pydefect 0.10.1 for the correction", "known_error": "Twenty-four acceptors' levels were 0.26 eV from measured ones on average, and mostly too deep, and localised holes were up to 0.8 eV too deep; formation energies were 0.5 eV off for Schottky and Frenkel pairs, nearly all in halides, and a like calculation of neutral oxygen vacancies was 0.8 eV off."}, "notes": ["Charges from +3 to −1 were calculated, in a supercell of 48 atoms whose images lie 11.2 Å apart. There, at one mean-value k-point, away from Γ, VASP relaxed 18 defect structures with PBEsol, and then, with r²SCAN, the best at each charge that the defect held. A relaxation stops, often at its first step in the second functional, once it is predicted to gain under 4 meV more in the first or 8 meV in the second, and that gain is counted. One that runs out of steps may have up to 50 meV left. The size correction (after Kumagai and Oba) uses a static permittivity of 7.2 to 8.6 by axis.", "This Al has no valence electron left to give once the defect's charge is −1, so at +1 the further holes are on the host's atoms, some of which may have formed a new bond. Only the nearest neighbours are listed, so longer bonds may be left out. HSE06 often makes so wide a gap too narrow, by a few tenths of an eV or, in the widest, by over 2 eV, so levels may lie further from one edge or both than is given, and one just inside the true gap may be missed. The edges' error also passes into the formation energies of charged states, and of those with a shallow or localised carrier.", "The remaining notes are on the crystal's structure and ground state.", "The gap in r²SCAN is typically 20 to 30% too narrow, by our tests."], "caution": "Some of these results are doubtful; see the notes after them.", "structure": {"cell": {"a": 5.616, "c": 8.853}, "sites": [["Ge", "2a", 0, 0, 0], ["Si", "2c", 0, 0.5, 0.25], ["S", "8g", 0.223, 0.2591, 0.1288]], "relaxed_in": "r²SCAN", "starting_structure": "a calculated one from the Alexandria database"}, "values": {"host_band_gap_eV": 3.58, "stable_charges": [1, 0, -1], "further_charges_may_be_stable": true, "transition_levels": [{"charges": "+1/0", "above_valence_band_eV": null, "below_conduction_band_eV": null}, {"charges": "0/-1", "above_valence_band_eV": 0.9, "below_conduction_band_eV": 2.68, "kind": "hole localised at the defect"}], "formation_energy_with_fermi_level_at_valence_band_top_eV": {"+1": 1.0, "0": 1.24, "-1": 2.14}, "formation_energy_with_fermi_level_in_mid_gap_eV": 0.35, "growth_for_these_energies": {"favours_the_defect": "most", "chemical_potentials_from_elements_at_0_K_eV": {"Al": -3.11, "Si": -2.28}, "in_equilibrium_with": ["the phases into which the crystal would decompose, in its place", "elemental S", "solid GeS₂ from the Materials Project", "solid Al₂S₃ from the Materials Project"]}, "unpaired_electrons": {"+1": 0, "0": 1, "-1": 0}, "capture_of_a_carrier": {"charge_before": 0, "captures": "electron", "zero_phonon_line_eV": 2.68, "relaxation_energy_eV": 0.4, "mean_phonon_energy_meV": 41, "huang_rhys_factor": 9.9, "classical_barrier_to_nonradiative_capture_eV": 3.22, "emission_peak_if_radiative_eV": 2.28, "emission_width_at_300_K_eV": 0.37}}, "ground_state": {"method": "r²SCAN", "program": "our DFT code", "energy_above_hull_meV_per_atom": 9, "magnetic_order": "none"}, "notes_on_the_results": {"notes": ["Aligned by the mean electrostatic potential, HSE06's valence-band top lies 0.46 eV below r²SCAN's, and its conduction-band bottom 0.30 eV above r²SCAN's, whose gap is 2.82 eV with the supercell's settings. Unless it is said below, a deep level stays put while those edges move, so its depth changes by that edge's shift.", "The level (+1/0) isn't settled, since if the localised hole comes out too deep, it comes out too near the valence band. The crossing (+1/−1) doesn't depend on that, and lies 0.57 eV above the valence-band top. At the level (0/−1) the hole is localised on a single S (one with 1 Al and 1 Ge neighbours). Its energy is taken from the orbital that it empties, in the distorted cell with that orbital filled, since r²SCAN would spread it out, and moves with the valence-band top from r²SCAN to HSE06.", "At a charge of −1, it has 4 S at 2.24 Å, where Si had 4 S at 2.13 Å. At a charge of +1, it has 4 S at 2.17 to 2.42 Å, where Si had 4 S at 2.13 Å, and lies 0.3 Å off the site, and one Ge atom has moved 1.2 Å away from the defect's site. At a charge of +2, with one unpaired electron and 62% of the atoms' spin on two S, it has 4 S at 2.17 to 2.43 Å, where Si had 4 S at 2.13 Å, and lies 0.5 Å off the site, and one S atom has moved 1.3 Å off its site. At a charge of 0 the defect has the localised hole. 69% of its orbital is on one S. The S's bond to Ge, of 2.17 Å, lengthens by 0.10 Å, and its bond to Al, of 2.24 Å, lengthens by 0.11 Å.", "At a charge of +3 it or the atoms near it can rearrange, but the best such structure that was found misses being stable by 0.24 eV where it comes nearest: it has 4 S at 2.18 to 2.55 Å, where Si had 4 S at 2.13 Å, and lies 0.7 Å off the site, and one S atom has moved 1.6 Å off its site.", "These energies put the crystal 9 meV per atom above its competing phases of other formulas, which is within the functional's error, so it is taken as level with them, which narrows the chemical potentials' range or fixes them.", "At a charge of 0 the defect can capture an electron from the conduction-band bottom, which frees 2.68 eV. The atoms then move, by 2.2 amu^½ Å in mass-weighted distance, and give 0.40 eV to phonons, so the emission peaks at 2.28 eV. Of that relaxation, 0.12 eV is the correction for the cell's size, mostly for the ions' polarisation beyond it. The motion and its forces are only those within the cell. By the forces that set off that motion, the phonons' mean energy is 41 meV, and so the Huang–Rhys factor is 9.9. That makes the band 0.30 eV wide at half its height in the cold, and 0.37 eV at 300 K. The two states' parabolas cross 3.2 eV up, which is the classical barrier to capture without light. Any error in HSE06's gap passes into these energies. Stiff modes rule the phonons' mean energy, so the Huang–Rhys factor is a lower bound. The electron is taken from its band's edge, though by this method it first traps itself in this crystal, by perhaps 0.25 eV, which would lower the zero-phonon line by as much. In our tests in GaN, this method's emission peaks were 0.15 to 0.9 eV too low.", "At a charge of +2 the last hole lies on the host, is repelled by the defect, and is bound by less than the valence-band top moves from r²SCAN to HSE06, so that charge isn't counted. Whether a charge more positive than +1 is stable isn't known, since that turns on an energy that this method can't give.", "These numbers aren't settled, and are only for information. With the Fermi level at the valence-band top, the formation energy came out at 1.09 eV at a charge of +3 and 0.85 eV at +2. Counted from the valence-band top, the runs put the level (+2/+1) at 0.15 eV and the level (+1/0) at 0.23 eV.", "With the Fermi level less than 1.44 eV below the conduction-band bottom its energy is below zero, so it would form until it had pushed the Fermi level back."]}, "run_times": {"this_property": ["Our DFT code, r²SCAN single point (6 atoms, 4×4×4 k-mesh): 13 s on 4 vCPUs (AMD EPYC 7571).", "Our DFT code, HSE06 single point with band energies (6 atoms, 4×4×4 k-mesh, bands at 2 k-points): 17 s on 16 vCPUs (AMD EPYC).", "Our DFT code, r²SCAN single point with band energies (6 atoms, 5×5×5 k-mesh, bands at 4 k-points): 7 s on 4 vCPUs (AMD EPYC).", "Our DFT code, r²SCAN DFPT Γ-point phonons, permittivity and Born charges with their ground state (6 atoms, 4×4×4 k-mesh, further k-points of its own for the field's response): 29 s on 4 vCPUs (Intel Xeon Platinum 8488C).", "pydefect, finite-size charge corrections, 23 runs: 2 to 3 s each on 4 vCPUs, summing to 52 s.", "Its runs, timed or not, include those on the perfect crystal, and any on an element, but not those behind its hull of competing phases."]}}